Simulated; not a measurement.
{"formula": "Nb3V8Au", "space_group": "P3m1", "property": "orbital make-up of the electronic states", "method": {"name": "r²SCAN, with Löwdin's projections of the states", "program": "our DFT code", "known_error": "In our tests on 61 crystals, our DFT code and VASP agreed within 0.05 eV on a centre and 1 point on a share nine times in ten, but another choice of orbitals often changes a share by 10 to 60% of itself, and typically moves a centre by 0.1 eV, or by 0.3 for an early metal's d and 0.7 for a metal's p."}, "notes": ["Our DFT code projects the states on free atoms' orbitals, made orthogonal by Löwdin's method, and our own script averages over energy, so counts and shares are approximate.", "A shell's centre is the mean energy of the middle 80% of its filled states, over all its element's atoms, and its marks are the means around their 10% and 90% points. Its count includes its share of the bonds, so a formally empty shell has one too.", "Energies are from the Fermi level, and states are counted down to −12 eV, or −17 for Nb 4d and V 3d. A shell may have gaps between its marks, so its centre is a mean and needn't be a level. Weight in a distant band can pull a mark far out, and the centre too.", "Densities of states are of both spins, and are converged to about 5%, except beside narrow peaks and in dips. Those at the Fermi level are averaged over about 0.1 eV, so beside a steep edge they take in its tail.", "The rest of the states lies in shells that aren't named, such as most elements' outer s, or in no orbital, as between the atoms. Most metals' empty p shells aren't projected on, so their neighbours' counts and shares take in part of that weight.", "These states are calculated without spin–orbit coupling, which would split Au 5d.", "The remaining notes are on the crystal's structure and ground state.", "r²SCAN can give a metal moments that are too large, or that the real one lacks, and can choose the wrong order."], "caution": "The crystal's structure or ground state is in some doubt; see the notes after the results.", "structure": {"cell": {"a": 5.037, "c": 8.158}, "sites": [["Nb", "1a", 0, 0, 0], ["Nb", "1a", 0, 0, 0.3746], ["Nb", "1b", "1/3", "2/3", 0.4979], ["V", "1c", "2/3", "1/3", 0.4398], ["V", "1c", "2/3", "1/3", 0.9389], ["V", "3d", 0.5, 0.5, 0.1853], ["V", "3d", 0.8369, 0.1631, 0.6861], ["Au", "1b", "1/3", "2/3", 0.8757]], "relaxed_in": "r²SCAN", "starting_structure": "a calculated one from the Alexandria database"}, "values": {"filled_shells": {"Nb 4d": {"electrons_per_atom": 4.3, "centre_eV": -1.78, "lower_mark_eV": -3.6, "upper_mark_eV": -0.6}, "V 3d": {"electrons_per_atom": 4.0, "centre_eV": -1.52, "lower_mark_eV": -3.2, "upper_mark_eV": -0.4}, "Au 5d": {"electrons_per_atom": 9.5, "centre_eV": -5.38, "lower_mark_eV": -5.6, "upper_mark_eV": -3.8}}, "states_at_the_fermi_level_per_eV_per_atom": 1.01, "mean_states_per_eV_per_atom_in_ranges_from_the_fermi_level": {"−1.5 to 0 eV": 1.44, "−0.3 to 0 eV": 0.95, "0 to 0.3 eV": 0.96, "0 to 1.5 eV": 0.99}, "shares_at_the_fermi_level_percent": {"V 3d": 65, "Nb 4d": 21, "Au 5d": 2, "the rest": 11}, "states_at_the_fermi_level_per_eV_per_atom_of_its_element": {"Nb 4d": 0.84, "V 3d": 0.99, "Au 5d": 0.29}}, "ground_state": {"method": "r²SCAN", "program": "our DFT code", "energy_above_hull_meV_per_atom": 73, "magnetic_order": "ferromagnetic", "kind_of_order_is_decided_in_this_method": false}, "notes_on_the_results": {"notes": ["Within 1.5 eV of the Fermi level the density of states, per eV and atom and averaged over about 0.1 eV, is highest (1.95) at −1.00 eV. It stays above half of that from −2.08 to −0.48 eV, which reaches beyond those 1.5 eV. Within 1.5 eV of the Fermi level it is lowest (0.85) at the upper end of that range.", "The remaining notes are on the crystal's structure and ground state.", "The magnetic order is undecided, since the lowest states are too close to rank with confidence."]}, "run_times": {"this_property": ["Our DFT code, r²SCAN single point with density of states (12 atoms, 320 k-points, 1,800-point k-mesh for the density of states, spin-polarised): 77 s on 16 vCPUs (AMD EPYC)."]}}